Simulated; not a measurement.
{"formula": "KBi2SbO6", "space_group": "R3", "property": "relaxed structure and formation energy", "method": {"name": "r²SCAN", "program": "dft", "known_error": "On oxides and halides in our tests, it missed measured formation enthalpies by 0.07 eV per atom and volumes by 1% on average. Its competing phases and elements may have used any of our builds. Put on one zero, their energies agreed within 0.13 meV per atom in nine of ten, but about one magnetic run in fifty ended in another state."}, "notes": ["A learned potential took the relaxation's first steps, and DFT finished it. No distortion of lower symmetry was looked for, except any that an order of spins or orbitals brings, so the crystal may be unstable against one.", "The values with spin–orbit coupling rest on a further run, with no atom moved. All the others leave it out. In our tests on four compounds of Pb, formation energies lay 0.12 eV per atom below measured enthalpies on average without the coupling, and 0.03 below with it.", "The hull is built from a list of measured and predicted phases of these elements, in the same method. Most of those were relaxed by a learned potential and then loosely by DFT, which in a few left the potential's cell as it was.", "Without spin–orbit coupling, which lowers free atoms of Tl, Pb, Bi and Po, the cohesive energy is too high.", "A label such as Bi1 counts that element's sites, in the structure's order.", "The formation energy is relative to bcc K, rhombohedral Bi, rhombohedral Sb and O₂ molecules.", "Our list of phases has no other structure of this formula, so none was compared.", "With spin–orbit coupling a gap in r²SCAN is usually too narrow, so it needn't be nearer the real one than the gap without."], "structure": {"cell": {"a": 5.966, "c": 15.323}, "sites": [["K", "3a", 0, 0, 0], ["Bi", "3a", 0, 0, 0.2222], ["Bi", "3a", 0, 0, 0.7298], ["Sb", "3a", 0, 0, 0.5249], ["O", "9b", 0.0612, 0.363, 0.1284], ["O", "9b", 0.1006, 0.7039, 0.2823]], "relaxed_in": "r²SCAN", "before_relaxation": {"source": "a calculated one from the Alexandria database", "space_group": "R3", "cell": {"a": 5.991, "c": 15.835}, "sites": [["K", "3a", 0, 0, 0], ["Bi", "3a", 0, 0, 0.2205], ["Bi", "3a", 0, 0, 0.732], ["Sb", "3a", 0, 0, 0.5294], ["O", "9b", 0.0477, 0.3694, 0.1327], ["O", "9b", 0.1032, 0.7146, 0.2834]]}}, "values": {"formation_energy_eV_per_atom": -1.455, "energy_above_hull_meV_per_atom": 80, "cohesive_energy_eV_per_atom": 3.96, "band_gap_eV": 3.13, "gap_is_direct": false, "least_direct_gap_eV": 3.33, "density_g_per_cm3": 7.12, "volume_Å3_per_atom": 15.75, "magnetic_order": "none", "formation_energy_with_spin_orbit_eV_per_atom": -1.354, "band_gap_with_spin_orbit_eV": 2.45, "least_direct_gap_with_spin_orbit_eV": 2.63, "dimensions_of_bonding": 3, "is_polar": true, "nearest_neighbours_Å": {"Sb–O": 1.98, "Bi–O": 2.31, "K–O": 2.55}, "neighbours": {"K": "6 O (3 at 2.55 and 3 at 2.81 Å) [KO₆ octahedron, uneven bonds, angles 76 to 111°]", "Bi1": "6 O (3 at 2.32 and 3 at 2.47 Å)", "Bi2": "6 O (3 at 2.31 and 3 at 2.48 Å)", "Sb": "6 O (3 at 1.98 and 3 at 2.05 Å) [SbO₆ octahedron, angles 79 to 98°]", "O1": "1 Sb at 1.98 Å, 2 Bi at 2.47 and 2.48 Å and 1 K at 2.81 Å", "O2": "1 Sb at 2.05 Å, 2 Bi at 2.31 and 2.32 Å and 1 K at 2.55 Å"}, "shortest_distances_of_other_pairs_Å": {"Bi–Sb": 3.14, "K–Bi": 3.41}, "lowest_mixture_of_other_formulas": [{"formula": "Bi2O3", "space_group": "P2_1/c", "share_of_atoms": 0.5, "formation_energy_eV_per_atom": -1.284, "structure_is_from": "the Materials Project"}, {"formula": "KSbO3", "space_group": "Pn-3", "share_of_atoms": 0.5, "formation_energy_eV_per_atom": -1.786, "structure_is_from": "the Materials Project"}], "energy_above_that_mixture_meV_per_atom": 80}, "notes_on_the_results": {"notes": ["Through its 6 O, Bi1 shares edges with 3 Sb, and corners with 6 Bi (Bi–O–Bi 117 to 140°). Through its 6 O, Bi2 shares a face with 1 Sb, and corners with 6 Bi (Bi–O–Bi 117 to 140°) and 3 Sb. Through its 6 O, Sb shares a face with 1 Bi, edges with 3 Bi, and corners with 3 Bi. That count leaves out K.", "No moments survive from a start with parallel spins.", "The band gap is indirect, from Γ to a point near k = (0.58, −0.38, 1.1). The least direct gap lies at a point near k = (0.63, −0.38, 0.86). Here k is in the reciprocal axes of the conventional cell.", "Without spin–orbit coupling, a wide gap in r²SCAN of an oxide of Bi is typically within about 10% of the measured edge of absorption."]}, "run_times": {"relaxation_and_ground_state": ["The learned potential PET-MAD, first guess at the structure, which DFT may not use (10 atoms): 13 s on 4 vCPUs (Intel Xeon).", "r²SCAN single point, 3 runs (10 atoms): from 9 s (50 k-points) to 25 s (320 k-points) on 4 vCPUs (Intel Xeon), summing to 44 s.", "r²SCAN relaxation (10 atoms, 4×4×4 k-mesh, 7 steps): 24 s on 4 vCPUs (Intel Xeon).", "r²SCAN single point with band energies, 2 runs (10 atoms, 4×4×4 k-mesh): 12 s (bands at 47 k-points) and 14 s (bands at 81 k-points) on 4 vCPUs (Intel Xeon).", "r²SCAN+SOC single point with band energies, 2 runs (10 atoms, 50 k-points): 6 s (bands at 11 k-points) and 10 s (with a search for the band edges over many further k-points) on 16 vCPUs (Intel Xeon).", "Together these used 11 vCPU-minutes."]}}